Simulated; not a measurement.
{"formula": "Ti4GaP", "space_group": "P4/mcc", "property": "electric field gradients and quadrupole couplings", "method": {"name": "r²SCAN", "program": "dft", "known_error": "In our tests on 74 crystals, 83 quadrupole couplings of various elements lay typically 10% from the measured ones, and within 25% four times in five, though small ones can be far off."}, "notes": ["The gradients are for atoms at rest. Vzz is the tensor's principal value of largest size. A coupling is the size of eQVzz/h, for the isotope's tabulated quadrupole moment Q (Stone, IAEA, INDC(NDS)-0833, 2021)."], "caution": "Some of these results are doubtful; see the notes after them.", "structure": {"cell": {"a": 6.091, "c": 4.989}, "sites": [["Ti", "8m", 0.1616, 0.3547, 0], ["Ga", "2a", 0, 0, 0.25], ["P", "2c", 0.5, 0.5, 0.25]], "relaxed_in": "r²SCAN", "starting_structure": "a calculated one from the Alexandria database"}, "values": {"sites": {"Ti": {"Vzz_1e21_V_per_m2": 1.37, "asymmetry": 0.32, "isotope": "49Ti", "quadrupole_coupling_size_MHz": 8.2, "highest_NQR_line_MHz": 1.74}, "Ga": {"Vzz_1e21_V_per_m2": 4.74, "asymmetry": 0.0, "Vzz_axis": "along c (towards a neighbouring Ga)", "isotope": "69Ga", "quadrupole_coupling_size_MHz": 19.6, "highest_NQR_line_MHz": 9.8}, "P": {"Vzz_1e21_V_per_m2": 8.33, "asymmetry": 0.0}}}, "ground_state": {"method": "r²SCAN", "program": "dft", "energy_above_hull_meV_per_atom": 86, "magnetic_order": "none"}, "notes_on_the_results": {"notes": ["By Löwdin's projections, Ga's p orbital along the axis of Vzz holds 0.78 electrons, and the two across it 1.02 each on average. These counts move charge from anions to cations, so they compare only between sites with like neighbours, and to about 0.03 electron. In our tests such counts followed large changes of a gradient, but not always those of about 10%.", "At Ti and P, a coarser mesh of k-points may change the gradient by up to a quarter, or by 0.04 × 10²¹ V/m² where it is small."]}, "run_times": {"this_property": ["r²SCAN single point with electric field gradients (12 atoms, 1,008 k-points): 7 s on 16 vCPUs (Intel Xeon).", "r²SCAN single point with electric field gradients (12 atoms, 448 k-points): 13 s on 4 vCPUs (Intel Xeon).", "r²SCAN single point (12 atoms, 448 k-points): 23 s on 4 vCPUs (Intel Xeon).", "Together these used 4.3 vCPU-minutes."]}}